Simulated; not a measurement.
{"formula": "FrAmSe2", "space_group": "R-3m", "property": "band gap", "method": {"name": "HSE06, without phonons or spin–orbit coupling", "program": "our DFT code", "known_error": "We have no test on such magnets, and in our tests on four magnetic dioxides of actinides HSE06 missed the measured gap by 0.3 eV on average."}, "notes": ["The least direct gap is taken within one spin.", "With americium this gap may depend on the code: in our one test, of its diiodide, VASP's was 0.4 eV narrower than our DFT code's.", "HSE06 with spin–orbit coupling isn't set up here for magnets.", "Spin–orbit coupling, which is left out, splits a partly filled f shell, and may change this gap markedly.", "Coordinates of k are in the reciprocal axes of the conventional cell.", "The remaining notes are on the crystal's structure and ground state.", "Nearly all the compounds of Am and Fr from which the hull is built are copies of like elements' compounds, so a missing competing phase is likelier than usual.", "A partly filled 5f shell has several states in r²SCAN, and a calculation can end in one that is up to 0.1 eV per atom above the lowest, with another gap and another ranking of the magnetic orders. In our tests, r²SCAN's volumes for metals with moments on americium ran from 4 to 15% too large. In our tests against measurement, r²SCAN bound trivalent americium too weakly, by about 0.8 eV for each Am atom, and tetravalent by 0.4. So it can make americium divalent where it really isn't.", "The ground state's moments on americium are the spins alone, without the orbital moments that spin–orbit coupling brings. In trivalent americium, the usual kind, the orbital moment cancels the spin, so americium may really have no moment.", "DFT can miss strong correlation in the 5f bands of americium, so the real states at the Fermi level may be quite different.", "r²SCAN+rVV10 can give a metal moments that are too large, or that the real one lacks, and can choose the wrong order."], "caution": "The crystal's structure or ground state is in some doubt; see the notes after the results.", "values": {"band_gap_eV": 1.04, "gap_type": "indirect", "valence_top_at": "Γ", "conduction_bottom_at": "zone-boundary point k = (0.5, 0, 0.5)", "least_direct_gap_eV": 1.54, "least_direct_gap_at": "zone-boundary point k = (0, 0, 1.5)", "band_gap_with_spin_orbit_eV": null}, "structure": {"cell": {"a": 4.357, "c": 25.153}, "sites": [["Fr", "3a", 0, 0, 0], ["Am", "3b", 0, 0, 0.5], ["Se", "6c", 0, 0, 0.2272]], "relaxed_in": "r²SCAN+rVV10", "starting_structure": "a guess, made by putting other elements into another crystal's structure, with its cell estimated from like compounds, by learned potentials and a fit to DFT's volumes"}, "ground_state": {"method": "r²SCAN+rVV10", "program": "our DFT code", "energy_above_hull_meV_per_atom": 0, "band_gap_eV": 0.0, "band_gap_with_spin_orbit_eV": 0.0, "magnetic_order": "ferromagnetic", "kind_of_order_is_decided_in_this_method": false}, "notes_on_the_results": {"notes": ["Both edges belong to the majority spin.", "The structure was relaxed as a metal's, since r²SCAN+rVV10 leaves it no gap.", "The remaining notes are on the crystal's structure and ground state.", "The magnetic order is undecided, since the lowest states are too close to rank with confidence."]}, "run_times": {"this_property": ["Our DFT code, HSE06 single point with band energies, 2 runs (4 atoms, 108 k-points, bands at 3 k-points, spin-polarised): 3.7 to 5.9 min each on 16 vCPUs (Intel Xeon).", "Our DFT code, PBEsol+U single point, 2 runs (4 atoms, 25 k-points, spin-polarised): 6 to 35 s each on 4 vCPUs (Intel Xeon).", "Our DFT code, PBEsol+U search for the lowest filling of the orbitals (4 atoms, 25 k-points, spin-polarised, light settings): 25 s on 4 vCPUs (Intel Xeon).", "Together these used 2.6 vCPU-hours."]}}